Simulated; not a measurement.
{"formula": "BaCa2Ga4", "space_group": "Immm", "property": "plasma frequency and Fermi velocity", "method": {"name": "r²SCAN", "program": "The DFT code and BoltzTraP2 26.3.1", "known_error": "In our tests on 28 metals, its plasma frequencies missed the measured ones by 13% in the median and were mostly too high, most of all in the magnets Fe and FeSn, at 1.7 and 2.6 times the measured."}, "notes": ["BoltzTraP2 interpolated the bands from 484 irreducible k-points. The sums over the Fermi surface are at 300 K, without spin–orbit coupling. The plasma frequency is Drude's, unscreened. All electrons are taken to have one mean free path λ, which isn't calculated. Correlations that make electrons heavier are left out."], "structure": {"cell": {"a": 4.34, "b": 4.779, "c": 18.69}, "sites": [["Ba", "2a", 0, 0, 0], ["Ca", "4j", 0.5, 0, 0.1869], ["Ga", "4i", 0, 0, 0.4278], ["Ga", "4j", 0.5, 0, 0.3587]], "relaxed_in": "r²SCAN", "starting_structure": "a calculated one from the Alexandria database"}, "values": {"plasma_frequency_eV": 2.96, "rms_fermi_velocity_1e5_m_per_s": 3.88, "resistivity_times_mean_free_path_1e-16_ohm_m2": 23.1, "lowest_plasma_frequency_eV": 2.49, "highest_plasma_frequency_eV": 3.58, "resistivity_times_mean_free_path_along_best_axis_1e-16_ohm_m2": 15.9, "resistivity_times_mean_free_path_along_worst_axis_1e-16_ohm_m2": 34.2}, "ground_state": {"method": "r²SCAN", "program": "dft", "energy_above_hull_meV_per_atom": 35, "magnetic_order": "none"}, "notes_on_the_results": {"notes": ["The plasma frequency is 3.58 eV along a, 2.71 along b and 2.49 along c, with a root mean square of 2.96. On their own k-mesh, these sums have 0.62 states per eV and atom at the Fermi level.", "The resistivity times λ is 15.9 × 10⁻¹⁶ Ω m² along a, 26.6 along b and 34.2 along c, with a harmonic mean of 23.1."]}, "run_times": {"this_property": ["r²SCAN single point with band energies (7 atoms, 243 k-points, bands at 73 k-points): 18 s on 4 vCPUs (AMD EPYC).", "r²SCAN single point with band energies, 4 runs (7 atoms, 243 k-points): from 8 s (bands at 484 k-points) to 10 s (bands at 320 k-points) on 16 vCPUs (AMD EPYC), summing to 37 s.", "BoltzTraP2, band interpolation and Boltzmann transport, 3 runs (7 atoms, 6 bands): from 3 s (73 irreducible k-points) to 3 s (484 irreducible k-points) on 4 vCPUs (Intel Xeon), summing to 9 s.", "Together these used 12 vCPU-minutes."]}}